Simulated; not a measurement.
{"formula": "K3O(NO2)", "space_group": "I4cm", "property": "Raman spectrum", "method": {"name": "harmonic modes at Γ, from force constants, Born charges and Raman tensors by perturbation theory in r²SCAN, with Placzek's formula for a powder's areas at 532 nm and 300 K, off resonance", "program": "The DFT code, with our own scripts for the modes, their symmetries and their areas", "known_error": "In our tests on 40 insulators, half of 110 measured Raman lines were met within 1.4%, and nine in ten within 7%."}, "notes": ["Strongest means of largest area. Widths aren't calculated, and a narrow line may stand taller.", "Only a few kinds of bond are examined in naming a mode's motion, so it may also stretch others.", "Polar modes are given at their transverse frequencies, with only the Raman area that is scattered within about 15 cm⁻¹ of those. Their longitudinal and oblique waves scatter at other frequencies, and are left out of the lines, the total and the shares.", "Stability away from Γ wasn't calculated."], "caution": "Some of these results are doubtful; see the notes after them.", "structure": {"cell": {"a": 7.157, "c": 10.37}, "sites": [["K", "4a", 0, 0, 0], ["K", "8c", 0.1868, 0.6868, 0.2603], ["N", "4b", 0.5, 0, 0.0314], ["O", "4a", 0, 0, 0.2462], ["O", "8c", 0.1054, 0.6054, 0.9657]], "relaxed_in": "r²SCAN", "starting_structure": "a measured one from the Crystallography Open Database"}, "values": {"lines_allowed_by_symmetry": 24, "strongest_line_cm-1": null, "strongest_line_percent_of_area": null, "strongest_line_efficiency_1e-9_per_cm_per_sr": null, "total_efficiency_1e-9_per_cm_per_sr": null, "lines": [{"frequency_cm-1": 50, "symmetry": "E", "area_percent_of_strongest": null, "kinetic_energy_and_motion": "K 92%"}, {"frequency_cm-1": 79, "symmetry": "E", "area_percent_of_strongest": null, "kinetic_energy_and_motion": "K 83%"}, {"frequency_cm-1": 81, "symmetry": "B2", "area_percent_of_strongest": null, "kinetic_energy_and_motion": "K 99%"}, {"frequency_cm-1": 86, "symmetry": "E", "area_percent_of_strongest": null, "kinetic_energy_and_motion": "O 50%, N 30%, K 21%; shifts NO₂ groups"}, {"frequency_cm-1": 89, "symmetry": "A1", "area_percent_of_strongest": null, "kinetic_energy_and_motion": "K 100%"}, {"frequency_cm-1": 102, "symmetry": "B2", "area_percent_of_strongest": null, "kinetic_energy_and_motion": "O 70%, N 29%; shifts NO₂ groups"}, {"frequency_cm-1": 104, "symmetry": "E", "area_percent_of_strongest": null, "kinetic_energy_and_motion": "O 90%; turns NO₂ groups"}, {"frequency_cm-1": 108, "symmetry": "A1", "area_percent_of_strongest": null, "kinetic_energy_and_motion": "O 53%, K 26%, N 21%; shifts NO₂ groups"}, {"frequency_cm-1": 115, "symmetry": "E", "area_percent_of_strongest": null, "kinetic_energy_and_motion": "K 39%, N 33%, O 28%; shifts NO₂ groups"}, {"frequency_cm-1": 125, "symmetry": "E", "area_percent_of_strongest": null, "kinetic_energy_and_motion": "K 88%"}, {"frequency_cm-1": 132, "symmetry": "B1", "area_percent_of_strongest": null, "kinetic_energy_and_motion": "O 96%; turns NO₂ groups"}, {"frequency_cm-1": 138, "symmetry": "B2", "area_percent_of_strongest": null, "kinetic_energy_and_motion": "K 100%"}, {"frequency_cm-1": 140, "symmetry": "E", "area_percent_of_strongest": null, "kinetic_energy_and_motion": "K 68%, O 29%"}, {"frequency_cm-1": 141, "symmetry": "B1", "area_percent_of_strongest": null, "kinetic_energy_and_motion": "K 96%"}, {"frequency_cm-1": 143, "symmetry": "A1", "area_percent_of_strongest": null, "kinetic_energy_and_motion": "K 79%, O 20%"}, {"frequency_cm-1": 211, "symmetry": "E", "area_percent_of_strongest": null, "kinetic_energy_and_motion": "O 55%, N 40%; turns NO₂ groups"}, {"frequency_cm-1": 242, "symmetry": "E", "area_percent_of_strongest": null, "kinetic_energy_and_motion": "O 69%, K 30%"}, {"frequency_cm-1": 269, "symmetry": "A1", "area_percent_of_strongest": null, "kinetic_energy_and_motion": "O 71%, K 29%"}, {"frequency_cm-1": 298, "symmetry": "E", "area_percent_of_strongest": null, "kinetic_energy_and_motion": "O 94%"}, {"frequency_cm-1": 804, "symmetry": "A1", "area_percent_of_strongest": null, "kinetic_energy_and_motion": "O 83%, N 17%; bends NO₂ groups"}, {"frequency_cm-1": 804, "symmetry": "B2", "area_percent_of_strongest": null, "kinetic_energy_and_motion": "O 84%, N 16%; bends NO₂ groups"}, {"frequency_cm-1": 1221, "symmetry": "B2", "area_percent_of_strongest": null, "kinetic_energy_and_motion": "N 55%, O 45%; stretches N–O symmetrically"}, {"frequency_cm-1": 1230, "symmetry": "E", "area_percent_of_strongest": null, "kinetic_energy_and_motion": "N 62%, O 38%; stretches N–O antisymmetrically"}, {"frequency_cm-1": 1255, "symmetry": "A1", "area_percent_of_strongest": null, "kinetic_energy_and_motion": "N 54%, O 46%; stretches N–O symmetrically"}], "optical_modes_by_where_symmetry_allows_them": {"Raman": "2B1 + 5B2", "Raman and infrared": "6A1 + 11E", "neither Raman nor infrared": "4A2"}, "mean_electronic_permittivity": 5.19}, "ground_state": {"method": "r²SCAN", "program": "dft", "energy_above_hull_meV_per_atom": 22, "magnetic_order": "none"}, "notes_on_the_results": {"notes": ["In r²SCAN the least direct gap is only 0.41 eV, under our limit of 0.7 eV, below which a response of third order depends strongly on the gap, and may not be converged. So the lines' areas are unsettled, and nothing that rests on them counts as a value.", "By the unsettled areas, the line of largest area, at 1255 cm⁻¹ and of symmetry A1, has an efficiency of 329811 × 10⁻⁹ per cm and steradian, and 89% of the area of all the transverse lines. Together, they have 370442 × 10⁻⁹ per cm and steradian.", "In the vibration at 1255 cm⁻¹, with the largest move of an atom taken as 0.1 Å, the first-order changes of length include +0.11 Å for N–O (1.27 Å long), −0.06 to 0.00 Å for K–O (2.55 to 3.04 Å long, and changing most at 2.99) and −0.08 to +0.08 Å for K–N (3.03 to 3.59 Å long, and changing most at 3.39).", "For the three strongest lines by the unsettled areas, the sites with at least 15% of the kinetic energy are: N (54%) and O2 (46%) in the A1 line at 1255 cm⁻¹; O2 (83%) and N (17%) in the A1 line at 804 cm⁻¹; N (55%) and O2 (45%) in the B2 line at 1221 cm⁻¹. An element's sites are numbered in the structure's order.", "With a least direct gap of only 0.41 eV in r²SCAN, the Raman strengths are rough, and in our test a gap of 1.2 eV gave ZnO the wrong strongest line. They grow fast as a gap narrows, so any error in the gap shows in them, and a laser of 2.33 eV that is near the real gap, or above it, gives other strengths, by resonance.", "The remaining notes are on the crystal's structure and ground state.", "In r²SCAN, a gap as narrow as this crystal's is often half the real one, or less."]}, "run_times": {"this_property": ["r²SCAN DFPT Γ-point phonons, permittivity and Born charges with their ground state (14 atoms, 144 k-points, further k-points of its own for the field's response): 1.8 min on 16 vCPUs (Intel Xeon).", "r²SCAN DFPT Raman tensors and χ⁽²⁾ with their ground state (14 atoms, 4×4×4 k-mesh, 7×7×7 k-mesh for the density and further k-points of its own for the field's response): 2.8 min on 16 vCPUs (Intel Xeon).", "Together these used 74 vCPU-minutes."]}}